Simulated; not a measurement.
{"material": "amorphous B₆₇Ca₃₃ oxide", "nominal_atomic_percent": {"B": 28.69, "Ca": 14.13, "O": 57.17}, "how_its_cells_were_made": "The learned potential PET-MAD-S 1.6 cooled 6 melts of about 99 atoms (starting temperature 2500 to 2900 K) at 68 to 80 K/ps, with its pressure corrected to DFT's, to 45% of their starting temperature, and then to 300 K in a few ps. VASP, in r²SCAN+rVV10 without spin, then relaxed each glass's atoms and volume at 0 K. Springs kept the hot anions from pairing. So fast a quench leaves more disorder than a real glass has, and the composition may really crystallise or unmix.", "cell": "Number 5 of 6. One cell's values scatter about the glass's.", "atoms_in_the_cell": {"B": 28, "Ca": 14, "O": 56}, "structure": {"method": "A learned potential's quench, last relaxed in r²SCAN+rVV10 by our DFT code.", "cubic_cell_side_angstrom": 10.481, "positions_angstrom": {"B": [[0.46, 2.34, 6.2], [4.47, 7.78, 1.07], [3.79, 0.67, 8.49], [3.57, 4.57, 9.02], [7.08, 6.89, 8.16], [5.16, 5.29, 0.41], [6.24, 0.1, 8.42], [2.23, 6.57, 4.67], [3.87, 3.95, 6.5], [1.61, 4.36, 5.39], [7.98, 4.12, 2.57], [9.54, 8.39, 4.43], [0.62, 7.68, 0.61], [7.22, 8.44, 9.42], [4.75, 0.03, 3.94], [6.95, 7.94, 1.46], [0.45, 10.14, 0.91], [9.3, 4.09, 9.11], [8.95, 9.92, 6.07], [7.4, 4.44, 0.29], [1.13, 1.89, 1.71], [7.69, 1.66, 6.95], [0.46, 2.8, 3.81], [2.77, 7.6, 6.72], [5.83, 3.21, 1.48], [6.32, 1.11, 2.42], [7.5, 7.19, 3.82], [4.79, 10.4, 6.48]], "Ca": [[3.61, 0.62, 0.83], [10.37, 5.94, 3.39], [5.49, 7.65, 6.16], [0.71, 10.05, 8.31], [9.11, 6.39, 10.43], [8.41, 1.45, 4.07], [8.23, 1.23, 10.32], [10.26, 6.96, 7.39], [1.26, 3.05, 8.81], [6.33, 3.73, 8.19], [2.23, 8.79, 3.06], [6.89, 4.61, 5.15], [2.85, 7.23, 9.4], [2.58, 4.83, 1.63]], "O": [[4.27, 6.45, 0.73], [6.54, 5.58, 0.51], [6.72, 3.17, 0.31], [3.82, 0.66, 7.08], [6.37, 6.72, 4.3], [10.21, 0.09, 10.38], [2.64, 0.82, 9.16], [8.72, 4.26, 3.7], [5.99, 0.62, 3.7], [7.78, 2.88, 6.42], [3.43, 8.62, 0.82], [4.77, 4.16, 1.29], [3.01, 4.14, 5.47], [5.17, 3.84, 6.29], [6.11, 7.65, 8.84], [10.18, 5.03, 8.68], [0.07, 2.0, 4.87], [5.35, 1.84, 1.74], [2.88, 7.62, 5.29], [4.63, 9.91, 5.21], [1.76, 8.19, 7.39], [0.59, 7.77, 9.74], [9.58, 9.17, 6.93], [7.17, 9.83, 9.2], [8.47, 4.51, 1.34], [8.67, 7.27, 4.62], [0.48, 1.47, 7.18], [6.71, 3.58, 2.71], [2.35, 6.4, 3.35], [3.78, 10.41, 3.06], [1.3, 5.82, 5.45], [3.78, 6.98, 7.36], [0.85, 3.65, 6.38], [1.98, 2.66, 1.07], [6.91, 6.03, 7.15], [8.95, 9.63, 4.68], [7.78, 7.56, 2.51], [4.99, 0.44, 9.16], [7.58, 0.93, 2.02], [1.28, 0.48, 1.68], [4.83, 4.9, 9.44], [0.55, 6.48, 1.26], [5.64, 8.23, 1.64], [3.38, 3.81, 7.85], [7.63, 8.17, 0.31], [8.24, 0.61, 6.25], [8.26, 7.51, 8.6], [6.92, 1.41, 8.1], [0.58, 8.84, 1.38], [1.18, 3.93, 3.96], [9.55, 2.8, 9.37], [2.48, 4.91, 9.72], [8.02, 4.64, 9.46], [0.1, 2.31, 2.57], [0.3, 8.17, 4.09], [5.86, 9.91, 7.16]]}}, "density": {"method": "The volume that VASP's r²SCAN+rVV10 gave after the learned potential's quench.", "known_error": "It was 4% from the measured density (root mean square) in 45 oxide glasses and dense films.", "g_per_cm3": 2.54}, "thermal_conductivity": {"method": "Calculated by the harmonic theory of Allen and Feldman, in r²SCAN+rVV10 without spin, by our plane-wave PAW DFT code. That relaxed the cell's atoms again at its volume, to 0.003 eV/Å, and found its force constants by perturbation theory, at 500 eV and Γ. They were interpolated to 4×4×4 wavevectors, with the long-ranged forces of the Born charges. A mode's diffusivity sums its couplings to the others by the heat flux, and we gave that sum's delta function a Gaussian's standard deviation of 1.7 meV, which is four spacings of the lower half of the modes. The modes have Bose–Einstein statistics, and the structure is frozen at every temperature. Anharmonicity, the long free paths of sound waves, any electrons' heat and a film's interfaces are left out.", "known_error": "It usually reads low, and it failed its check on films. For about 55 bulk oxide glasses at room temperature, it gave a median 0.8 of the measured value, and 0.65 to 1.1 for eight in ten. About a quarter of those were measured as diffusivities, which we multiplied by our own heat capacities. For 19 oxide and nitride films the median was 0.8 too, but that range was 0.5 to 1.6, and it predicted the changes between one laboratory's films no better than assuming none. In–Zn and In–Ga–Zn oxides read 0.45 to 0.75, and no oxide of Hf or Zr could be checked. Other temperatures are nearly unchecked, and the cold values can be much lower still, as Si₃N₄'s was at 100 K.", "cautions": ["Some of these results are doubtful; see the notes after them."], "at_300_k_w_per_m_k": 0.692, "along_x_y_and_z_at_300_k_w_per_m_k": [0.581, 0.689, 0.805], "by_temperature_w_per_m_k": {"100 K": 0.413, "150 K": 0.53, "200 K": 0.602, "250 K": 0.653, "300 K": 0.692, "400 K": 0.748, "500 K": 0.788, "600 K": 0.816}, "notes_on_the_results": {"cautions": ["In this cell, some interpolated modes away from Γ are imaginary, and are left out."]}}, "dielectric_response": {"method": "Perturbation theory in r²SCAN+rVV10 by our DFT code, on a shifted 2×2×2 mesh, with the ions' part from the harmonic modes at Γ. One soft mode can dominate that part in a cell.", "known_error": "These weren't themselves checked against measurements. In 356 oxide cells both constants were a median 2% above those of a method in VASP, whose static constant erred by about 25% against measured oxides. That one was 1.6 to 1.8 times too high for five of nine films with much La or Zr, and only 0.4 to 0.6 of the four highest measured constants, those of Nb₂O₅, SrTa₂O₆, LaLuO₃ and a bismuth borate.", "electronic_dielectric_constant": 2.59, "static_dielectric_constant": 8.03, "mean_born_charges_e": {"B": 2.15, "Ca": 2.38, "O": -1.67}}, "run_times": ["r²SCAN+rVV10 relaxation, perturbation theory with a field and Allen–Feldman sums in our DFT code (98 atoms): 337 s on 16 vCPUs (AMD EPYC)."]}